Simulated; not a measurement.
{"formula": "WCoPt2", "space_group": "I4/mmm", "property": "altermagnetism and spin splitting", "method": {"name": "r²SCAN", "program": "dft", "known_error": "Its classing of a given order agreed with a second analysis for all 137 antiferromagnets in our tests, so it is as sure as the calculated order and structure."}, "notes": ["In the calculated order, spins are opposed in half of the Co–Co pairs at 3.80 Å and in half at 4.77 Å. The real crystal's pattern can be another.", "The values leave out spin–orbit coupling.", "The remaining notes are on the crystal's structure and ground state.", "r²SCAN puts the magnetic metals Cr, Fe and Co too low in energy beside many of their compounds, so one that has been made can seem unstable, most of all where that element is among its competing phases.", "r²SCAN can give a metal moments that are too large, or that the real one lacks, and can choose the wrong order."], "caution": "The crystal's structure or ground state is in some doubt; see the notes after the results.", "values": {"is_altermagnet": false, "largest_spin_moment_within_a_sphere_μB": 1.72}, "structure": {"cell": {"a": 3.802, "c": 7.876}, "sites": [["W", "2a", 0, 0, 0], ["Co", "2b", 0, 0, 0.5], ["Pt", "4d", 0, 0.5, 0.25]], "relaxed_in": "r²SCAN", "starting_structure": "a calculated one from the Alexandria database"}, "ground_state": {"method": "r²SCAN", "program": "dft", "energy_above_hull_meV_per_atom": 105, "magnetic_order": "antiferromagnetic"}, "notes_on_the_results": {"notes": ["It isn't an altermagnet, since a translation takes one spin's atoms to the other's, which makes the two spins' bands the same at every k-point. None of the orders that were searched is one.", "The remaining notes are on the crystal's structure and ground state.", "In its magnetic order, a distortion strains the crystal by up to 1.2% and shifts atoms by up to 0.01 Å, which is averaged out in the structure that is given."]}}